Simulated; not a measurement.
{"material": "amorphous Y₀.₆In₀.₄O₁.₅ on 4H-SiC", "family": "amorphous insulators on GaN and silicon carbide", "design": {"channel": "4H-SiC", "host": "Y", "guest": "In", "share": 0.4, "nitrogen": 0}, "what": "one cell of amorphous Y₀.₆In₀.₄O₁.₅", "formula": "In17Y25O63", "method": "Quenched from the melt with the learned potential PET-MAD, which also gave the vibrations, and relaxed with its cell in r²SCAN (our DFT code). The gap with vibrations is from one snapshot, so its difference from the gap at rest is noisy. A gap is at Γ. It passes over one filled level for every 20 anions, and up to as many empty ones that are spread over fewer than ten atoms. The optical permittivity is from r²SCAN in VASP.", "check_against_measurements": {"summary": "Barriers for holes were compared with 18 photoemission values from three groups, mostly of simple oxides on GaN. A change of insulator within one group's values was 0.63 eV off, against 1.03 eV for predicting no change, but among the metal oxides alone it was hardly better than predicting no change. Barriers for electrons failed the same check (1.6 eV off, no better than no change), and oxynitrides, the interface's own dipole and the other properties are unchecked.", "properties": {"barrier for holes": {"bar": "missed, with an error in a change of 0.63 eV, where 0.5 was allowed and predicting no change gives 1.03", "least_change_taken_as_resolved": "0.65 eV"}}, "failed": {"barrier for electrons": "an error in a change of 1.63 eV, against a bar of 0.50 and 1.60 for predicting no change"}}, "known_limit": "Against 12 measured cases on GaN and SiC, ten of this method's conduction edges were within about 0.8 eV, as often high as low. MgO's was about 3 eV too low, and that of an oxide of Al and Ti 1.5 eV too high. So a change in the barrier for electrons between insulators was no better than predicting none.", "caveats": ["By our own rule, a cell is partly crystallised if its cations' strongest Bragg peak is over half a perfect crystal's. Glassy ones have 0.15 to 0.4 of it, and some lie between.", "The hybrid's gaps of these glasses can miss those of real films by about 2 eV either way. Silica's is 9.9 eV against a measured 8.9 (Afanas'ev and Stesmans, 2000), and MgO's barriers on GaN are 2.3 eV for holes and 0.1 for electrons, against a measured 1.2 and 2.8 (Supardan and colleagues, 2019)."], "quench_ps": 13.8, "partly_crystallised": false, "density_g_cm3": 5.643, "optical_permittivity_zz": 3.998, "gap_ev": {"r2scan": 2.622, "hse06": 3.579, "dielectric_dependent_pbe0": 4.312, "dielectric_dependent_pbe0_with_vibrations": 4.068}, "cations": {"In": {"anions_around": 5.176, "median_bond_angstrom": 2.14}, "Y": {"anions_around": 6.36, "median_bond_angstrom": 2.286}}, "largest_force_left_ev_angstrom": 0.035, "structure_from_learned_potential": {"lattice_angstrom": [[11.528, 0.0, 0.0], [0.0, 11.528, 0.0], [0.0, 0.0, 11.528]], "sites_fractional": [["Y", 0.119, 0.8449, 0.7589], ["O", 0.5928, 0.9656, 0.1489], ["Y", 0.1403, 0.5689, 0.8361], ["Y", 0.7828, 0.7199, 0.4593], ["In", 0.6063, 0.8715, 0.3035], ["Y", 0.0688, 0.3534, 0.0643], ["O", 0.7682, 0.8403, 0.6148], ["Y", 0.8945, 0.5641, 0.6746], ["Y", 0.581, 0.231, 0.8423], ["O", 0.4644, 0.462, 0.4763], ["Y", 0.128, 0.1348, 0.8176], ["O", 0.8552, 0.0774, 0.136], ["O", 0.2881, 0.7504, 0.1401], ["O", 0.0024, 0.6909, 0.7862], ["O", 0.6331, 0.0498, 0.3734], ["O", 0.0126, 0.1584, 0.6586], ["O", 0.3187, 0.5419, 0.9234], ["In", 0.7294, 0.5814, 0.1905], ["O", 0.1053, 0.7093, 0.324], ["O", 0.4722, 0.314, 0.6992], ["Y", 0.6015, 0.813, 0.0293], ["Y", 0.251, 0.5724, 0.1089], ["O", 0.0668, 0.9436, 0.2729], ["In", 0.8108, 0.0507, 0.3175], ["In", 0.6273, 0.0893, 0.5518], ["O", 0.2318, 0.7545, 0.8797], ["Y", 0.1072, 0.3423, 0.6107], ["O", 0.7201, 0.5909, 0.5884], ["O", 0.4454, 0.0461, 0.5769], ["O", 0.9395, 0.4084, 0.5152], ["O", 0.1832, 0.4494, 0.4648], ["O", 0.3426, 0.696, 0.4245], ["Y", 0.4889, 0.6113, 0.3381], ["O", 0.191, 0.2022, 0.4717], ["In", 0.142, 0.0496, 0.5534], ["O", 0.1753, 0.0116, 0.9611], ["Y", 0.4342, 0.9928, 0.7743], ["Y", 0.0486, 0.0423, 0.1159], ["In", 0.491, 0.3782, 0.1072], ["O", 0.8413, 0.2314, 0.3112], ["O", 0.7615, 0.6681, 0.0387], ["O", 0.308, 0.0065, 0.1509], ["In", 0.2924, 0.1521, 0.0325], ["In", 0.8379, 0.2692, 0.4852], ["O", 0.8861, 0.3731, 0.0292], ["In", 0.9602, 0.7956, 0.2335], ["O", 0.5905, 0.7122, 0.2053], ["O", 0.4429, 0.8682, 0.9283], ["In", 0.6779, 0.5304, 0.922], ["O", 0.5872, 0.7607, 0.4503], ["O", 0.43, 0.9252, 0.3388], ["O", 0.5958, 0.2546, 0.2092], ["O", 0.4222, 0.1337, 0.9028], ["Y", 0.8802, 0.7591, 0.9216], ["Y", 0.8741, 0.3078, 0.8574], ["O", 0.9789, 0.1644, 0.9412], ["O", 0.208, 0.7115, 0.64], ["O", 0.6529, 0.4978, 0.333], ["Y", 0.3143, 0.5611, 0.5632], ["Y", 0.2506, 0.8685, 0.2846], ["Y", 0.6397, 0.7301, 0.7078], ["O", 0.6562, 0.2825, 0.5198], ["O", 0.2422, 0.2389, 0.7049], ["O", 0.1341, 0.2038, 0.1705], ["Y", 0.0314, 0.53, 0.3702], ["In", 0.2866, 0.8752, 0.0123], ["O", 0.2335, 0.4644, 0.7064], ["O", 0.8162, 0.0888, 0.5199], ["O", 0.2323, 0.9965, 0.7167], ["O", 0.6199, 0.078, 0.7302], ["O", 0.9707, 0.8545, 0.0638], ["Y", 0.2413, 0.3021, 0.3052], ["O", 0.7098, 0.3919, 0.7899], ["In", 0.3995, 0.6868, 0.8301], ["In", 0.3371, 0.369, 0.8277], ["O", 0.0953, 0.5327, 0.0098], ["In", 0.8776, 0.9792, 0.6533], ["O", 0.3976, 0.4929, 0.2106], ["In", 0.1098, 0.7671, 0.4979], ["O", 0.4693, 0.8212, 0.6977], ["O", 0.4185, 0.2325, 0.3824], ["O", 0.7367, 0.1893, 0.9465], ["Y", 0.371, 0.2183, 0.5665], ["O", 0.8084, 0.8697, 0.3258], ["O", 0.2053, 0.286, 0.936], ["Y", 0.4742, 0.0912, 0.2415], ["O", 0.2291, 0.911, 0.4711], ["O", 0.473, 0.5868, 0.6872], ["O", 0.4912, 0.3752, 0.9309], ["O", 0.6651, 0.444, 0.082], ["Y", 0.4107, 0.8533, 0.516], ["O", 0.9484, 0.9493, 0.8187], ["O", 0.7348, 0.8872, 0.9174], ["In", 0.8329, 0.0329, 0.9521], ["O", 0.9971, 0.4245, 0.7632], ["O", 0.9624, 0.6547, 0.5179], ["In", 0.5651, 0.342, 0.368], ["O", 0.0286, 0.908, 0.5843], ["O", 0.8739, 0.6345, 0.2886], ["O", 0.1323, 0.4439, 0.2257], ["Y", 0.59, 0.45, 0.6276], ["O", 0.3693, 0.2497, 0.1582], ["O", 0.5663, 0.6707, 0.8951], ["Y", 0.7691, 0.2614, 0.1288], ["O", 0.7783, 0.6341, 0.8079]]}, "structure_after_r2scan": {"lattice_angstrom": [[11.616, -0.002, 0.18], [-0.002, 11.256, -0.027], [0.18, -0.027, 11.667]], "sites_fractional": [["Y", 0.116, 0.839, 0.762], ["O", 0.5996, 0.966, 0.1422], ["Y", 0.1417, 0.5582, 0.8304], ["Y", 0.7795, 0.73, 0.4688], ["In", 0.6123, 0.8723, 0.2961], ["Y", 0.0611, 0.3509, 0.0572], ["O", 0.7804, 0.8618, 0.6158], ["Y", 0.8918, 0.5664, 0.6779], ["Y", 0.5882, 0.2257, 0.8383], ["O", 0.4574, 0.4487, 0.4842], ["Y", 0.1186, 0.127, 0.8228], ["O", 0.8543, 0.075, 0.1371], ["O", 0.2813, 0.7482, 0.138], ["O", 0.0027, 0.6838, 0.7928], ["O", 0.6325, 0.0526, 0.3725], ["O", 0.9657, 0.1804, 0.7028], ["O", 0.3182, 0.5378, 0.9256], ["In", 0.7307, 0.5804, 0.1964], ["O", 0.1059, 0.71, 0.3302], ["O", 0.4716, 0.3085, 0.7045], ["Y", 0.6009, 0.8072, 0.0303], ["Y", 0.2451, 0.5679, 0.1067], ["O", 0.072, 0.9445, 0.2726], ["In", 0.8108, 0.0582, 0.3192], ["In", 0.6263, 0.0889, 0.5494], ["O", 0.2333, 0.7506, 0.8766], ["Y", 0.0953, 0.336, 0.6067], ["O", 0.7123, 0.6107, 0.6058], ["O", 0.4386, 0.0581, 0.5748], ["O", 0.9332, 0.4148, 0.518], ["O", 0.1747, 0.4506, 0.4652], ["O", 0.3497, 0.6919, 0.4319], ["Y", 0.4868, 0.6069, 0.3367], ["O", 0.181, 0.2023, 0.4561], ["In", 0.1822, 0.0493, 0.559], ["O", 0.175, 0.0106, 0.9651], ["Y", 0.429, 0.9941, 0.7695], ["Y", 0.0474, 0.0423, 0.1162], ["In", 0.4939, 0.3796, 0.1077], ["O", 0.8371, 0.245, 0.3038], ["O", 0.7564, 0.6683, 0.045], ["O", 0.3147, 0.0042, 0.1463], ["In", 0.2912, 0.1536, 0.0286], ["In", 0.8267, 0.2823, 0.4772], ["O", 0.882, 0.3781, 0.0197], ["In", 0.9627, 0.7962, 0.2404], ["O", 0.5855, 0.7084, 0.2025], ["O", 0.4452, 0.8656, 0.9249], ["In", 0.675, 0.5202, 0.9228], ["O", 0.5905, 0.7628, 0.4411], ["O", 0.4331, 0.9221, 0.3329], ["O", 0.5958, 0.2518, 0.2056], ["O", 0.4249, 0.1386, 0.8993], ["Y", 0.8883, 0.7434, 0.9361], ["Y", 0.8778, 0.2998, 0.8441], ["O", 0.9864, 0.1714, 0.958], ["O", 0.1907, 0.699, 0.64], ["O", 0.6504, 0.4962, 0.34], ["Y", 0.3046, 0.5574, 0.5638], ["Y", 0.2538, 0.8687, 0.284], ["Y", 0.666, 0.7672, 0.738], ["O", 0.6486, 0.2856, 0.5205], ["O", 0.2172, 0.1994, 0.6713], ["O", 0.1392, 0.2048, 0.1613], ["Y", 0.0287, 0.5304, 0.3718], ["In", 0.2869, 0.8723, 0.0091], ["O", 0.2357, 0.4345, 0.7015], ["O", 0.8194, 0.0992, 0.5115], ["O", 0.2419, 0.9801, 0.7294], ["O", 0.6201, 0.0701, 0.7247], ["O", 0.9695, 0.8517, 0.0695], ["Y", 0.2378, 0.3012, 0.2983], ["O", 0.7137, 0.3874, 0.7805], ["In", 0.4044, 0.6885, 0.8293], ["In", 0.3531, 0.378, 0.8333], ["O", 0.092, 0.5344, 0.005], ["In", 0.8884, 0.0063, 0.6564], ["O", 0.3925, 0.4932, 0.211], ["In", 0.1033, 0.7741, 0.5021], ["O", 0.4857, 0.8205, 0.693], ["O", 0.4138, 0.2292, 0.3757], ["O", 0.7406, 0.1811, 0.9409], ["Y", 0.3706, 0.2437, 0.5598], ["O", 0.8096, 0.8728, 0.3259], ["O", 0.2089, 0.2849, 0.9219], ["Y", 0.4733, 0.0895, 0.2338], ["O", 0.2399, 0.9009, 0.4724], ["O", 0.4434, 0.5687, 0.696], ["O", 0.5111, 0.3848, 0.9309], ["O", 0.6664, 0.4438, 0.088], ["Y", 0.4243, 0.8523, 0.5116], ["O", 0.9574, 0.9562, 0.8247], ["O", 0.7391, 0.8733, 0.9071], ["In", 0.8365, 0.0235, 0.9572], ["O", 0.9996, 0.4293, 0.7599], ["O", 0.9557, 0.6643, 0.521], ["In", 0.5647, 0.3344, 0.3668], ["O", 0.0423, 0.9303, 0.5928], ["O", 0.8726, 0.6333, 0.2924], ["O", 0.1263, 0.4446, 0.2222], ["Y", 0.5846, 0.4613, 0.6315], ["O", 0.371, 0.2507, 0.1508], ["O", 0.5679, 0.6663, 0.8936], ["Y", 0.769, 0.2622, 0.121], ["O", 0.7833, 0.631, 0.8188]]}, "run_times": ["r²SCAN and HSE06 on the channel's crystal in our DFT code (8 atoms): 8 s on 16 vCPUs (Intel Xeon).", "melt, quench and vibrations of the glass with PET-MAD, 6 runs (105 atoms): 2,393 to 2,905 s each on 4 vCPUs (AMD EPYC).", "r²SCAN relaxation of the glass in our DFT code, 6 runs (105 atoms): 129 to 949 s each on 16 vCPUs (AMD EPYC, Intel Xeon).", "levels of the glass in our DFT code, once with HSE06 and twice with dielectric-dependent PBE0, 6 runs (105 atoms): 216 to 539 s each on 16 vCPUs (AMD EPYC, Intel Xeon).", "melt and quench of the insulator on the channel with PET-MAD, 10 runs (280 atoms): 913 to 1,660 s each on 16 vCPUs (AMD EPYC, Intel Xeon).", "r²SCAN relaxation of the stack in our DFT code, 10 runs (376 atoms): 301 to 794 s each on 16 vCPUs (Intel Xeon)."]}